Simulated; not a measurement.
{"formula": "Pt2Sb", "space_group": "Aea2", "property": "Mössbauer parameters", "of": {"nucleus": "121Sb"}, "method": {"name": "r²SCAN", "program": "dft", "known_error": "In our tests its isomer shifts missed 16 measured ones by 0.5 mm/s on average, and its quadrupole couplings missed 83 measured ones of various elements, three of them Sb's, by 10% in the median."}, "notes": ["The parameters are for atoms at rest. Velocities are for the γ ray of 37.13 keV. The coupling is eQVzz, for the ground level's tabulated quadrupole moment Q of −543 mb (Stone, IAEA, INDC(NDS)-0833, 2021).", "The isomer shift is against InSb, from the density at the nucleus by a straight line that is fitted to the measured shifts of 16 sites. In our tests that line put InSb itself at +0.47 mm/s, and not at zero. How well it ranks similar crystals hasn't been tested.", "Spin–orbit coupling is left out, which can move the gradients at and beside Pt and Sb. In our tests it moved some heavy elements' by next to nothing, and Bi's in Bi₂Se₃ by over half."], "structure": {"cell": {"a": 6.198, "b": 12.727, "c": 5.738}, "sites": [["Pt", "8b", 0.0999, 0.1274, 0], ["Pt", "8b", 0.2106, 0.4564, 0.2084], ["Sb", "8b", 0.0072, 0.3281, 0.9344]], "relaxed_in": "r²SCAN", "starting_structure": "a guess, made by putting other elements into another crystal's structure, and relaxing or resizing it with learned potentials"}, "values": {"sites": {"Sb": {"isomer_shift_mm_per_s": 0.21, "quadrupole_coupling_mm_per_s": -4.18, "Vzz_1e21_V_per_m2": 9.54, "asymmetry": 0.71, "Vzz_axis": "at 60° to its shortest bond (to Pt)"}}}, "ground_state": {"method": "r²SCAN", "program": "dft", "energy_above_hull_meV_per_atom": 5, "magnetic_order": "none"}, "notes_on_the_results": {"notes": ["By Löwdin's projections, Sb's valence shell holds 1.69 s and 3.15 p electrons, of which the p orbital along the axis of Vzz holds 0.99 electrons, and the two across it 1.08 each on average. These counts move charge from anions to cations, so they compare only between sites with like neighbours, and to about 0.03 electron. In our tests an imbalance of under 0.2 electron followed the gradient poorly. In a few test crystals an s electron was worth about −19 mm/s of shift, and a p electron +1."]}, "run_times": {"this_property": ["r²SCAN single point with electric field gradients (12 atoms, 864 k-points): 28 s on 16 vCPUs (AMD EPYC).", "r²SCAN single point with electric field gradients (12 atoms, 384 k-points): 67 s on 4 vCPUs (AMD EPYC).", "r²SCAN single point (12 atoms, 384 k-points): 72 s on 4 vCPUs (AMD EPYC).", "Together these used 17 vCPU-minutes."]}}